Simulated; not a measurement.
{"formula": "Sr3CaS4", "space_group": "P4/mmm", "property": "band gap", "method": {"name": "HSE06, without phonons or spin–orbit coupling, but for the values that name the coupling", "program": "dft", "known_error": "In our tests on 150 semiconductors to which it gave 1 to 4 eV, HSE06 missed the measured gap by 0.3 eV on average, and was up to about 1 eV too narrow in ionic ones."}, "values": {"band_gap_eV": 3.41, "gap_type": "direct", "valence_top_at": "Γ", "conduction_bottom_at": "Γ", "least_direct_gap_eV": 3.41, "band_gap_with_spin_orbit_eV": 3.37}, "structure": {"cell": {"a": 4.203, "c": 11.861}, "sites": [["Sr", "1a", 0, 0, 0], ["Sr", "2h", 0.5, 0.5, 0.2536], ["Ca", "1b", 0, 0, 0.5], ["S", "1c", 0.5, 0.5, 0], ["S", "1d", 0.5, 0.5, 0.5], ["S", "2g", 0, 0, 0.2566]], "relaxed_in": "r²SCAN+rVV10", "starting_structure": "a calculated one from the Open Quantum Materials Database"}, "ground_state": {"method": "r²SCAN+rVV10", "program": "dft", "energy_above_hull_meV_per_atom": 19, "band_gap_eV": 2.81, "magnetic_order": "none"}, "notes_on_the_results": {"notes": ["The gap with spin–orbit coupling is HSE06's, less the 0.04 eV that the coupling takes from the gap in r²SCAN on this structure."]}, "run_times": {"this_property": ["HSE06 single point with band energies (8 atoms, 50 k-points, bands at 2 k-points): 11 s on 16 vCPUs (AMD EPYC).", "r²SCAN single point, 2 runs (8 atoms): 4 s (50 k-points) and 4 s (196 k-points) on 4 vCPUs (AMD EPYC).", "r²SCAN single point with band energies, 3 runs (8 atoms, 50 k-points): from 4 s (bands at 5 k-points) to 12 s (bands at 40 k-points) on 4 vCPUs (AMD EPYC), summing to 24 s.", "r²SCAN+SOC single point with band energies (8 atoms, 50 k-points, with a search for the band edges over many further k-points): 10 s on 16 vCPUs (AMD EPYC).", "Together these used 7.7 vCPU-minutes.", "Of these, the runs added for a study of the band edges with spin–orbit coupling (methods run: r²SCAN, r²SCAN+SOC) used 4.8 vCPU-minutes.", "A calculation may also rest on runs that weren't added for it."]}}